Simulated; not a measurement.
{"formula": "Sr2InGaO5", "space_group": "Cmc2_1", "property": "Seebeck coefficient against doping and temperature", "of": {"carriers": "electrons"}, "method": {"name": "Boltzmann equation at a constant relaxation time, on HSE06's bands with spin–orbit coupling, as our own script fitted them to its levels and r²SCAN's", "program": "The DFT code and BoltzTraP2 26.3.1", "known_error": "In our only tests with gaps over 1 eV in r²SCAN, on three oxides and TiCoSb, whose gaps reach 2.2 eV, it fell short of all 14 measured coefficients, typically by a third."}, "notes": ["BoltzTraP2 interpolated the bands from 287 k-points that symmetry leaves distinct, and misses further points near the edges by about 3 meV.", "Each mass is that of one parabolic band with as many electrons and the same conductivity or Seebeck coefficient.", "The values without an axis are for grains of all orientations side by side.", "While one sign of carrier conducts, the coefficient depends on how the relaxation time changes with energy, and not on its length. The second set of values has scattering in proportion to the density of states, which in doped crystals missed measurements by more, nearly always falling short, and sometimes had the wrong sign.", "The highest power factor is sought among the dopings of 10¹⁷ to 10²¹ per cm³ that give the coefficient the carriers' own sign, and leave the Fermi level within 0.5 eV of the gap.", "Doping only moves the Fermi level in the static crystal's bands, which is crude at 10²¹ per cm³. Phonon drag and polarons are left out, and whether the crystal can be so doped or so heated isn't calculated.", "The remaining notes are on the crystal's structure and ground state.", "The gap in r²SCAN is typically 20 to 30% too narrow, by our tests."], "caution": "Some of these results are doubtful; see the notes after them.", "structure": {"cell": {"a": 3.286, "b": 14.198, "c": 10.529}, "sites": [["Sr", "4a", 0, 0.1184, 0], ["Sr", "4a", 0, 0.1324, 0.4251], ["In", "4a", 0, 0.2177, 0.7047], ["Ga", "4a", 0, 0.4948, 0.2376], ["O", "4a", 0, 0.0539, 0.6758], ["O", "4a", 0, 0.2868, 0.0685], ["O", "4a", 0, 0.2955, 0.3385], ["O", "4a", 0, 0.3764, 0.6962], ["O", "4a", 0, 0.5002, 0.9121]], "relaxed_in": "r²SCAN", "starting_structure": "a calculated one from the Alexandria database"}, "values": {"net_doping_per_cm3": [1e+18, 1e+19, 1e+20, 1e+21], "seebeck_coefficient_microvolt_per_K": {"300 K": [-350, -166, -46, null], "600 K": [-440, -247, -90, null], "900 K": [-495, -299, -127, null]}, "seebeck_coefficient_with_scattering_by_density_of_states_microvolt_per_K": {"300 K": [-301, -126, -26, null], "600 K": [-391, -200, -56, null], "900 K": [-443, -249, -85, null]}, "seebeck_coefficient_by_axis_microvolt_per_K": {"a": {"300 K": [-351, -166, -48, null], "600 K": [-442, -248, -92, null], "900 K": [-496, -301, -128, null]}, "b": {"300 K": [-351, -166, -47, null], "600 K": [-441, -248, -91, null], "900 K": [-495, -300, -127, null]}, "c": {"300 K": [-349, -166, -43, null], "600 K": [-439, -245, -88, null], "900 K": [-493, -297, -126, null]}}, "conductivity_over_relaxation_time_1e18_per_ohm_m_s": {"300 K": [0.085, 0.84, 7.7, null], "600 K": [0.082, 0.81, 7.6, null], "900 K": [0.079, 0.79, 7.5, null]}, "conductivity_over_relaxation_time_by_axis_1e18_per_ohm_m_s": {"a": {"300 K": [0.1, 0.99, 9.3, null], "600 K": [0.097, 0.96, 9.2, null], "900 K": [0.094, 0.94, 9.0, null]}, "b": {"300 K": [0.078, 0.77, 7.2, null], "600 K": [0.076, 0.75, 7.1, null], "900 K": [0.073, 0.73, 6.9, null]}, "c": {"300 K": [0.077, 0.76, 6.8, null], "600 K": [0.074, 0.73, 6.6, null], "900 K": [0.071, 0.7, 6.5, null]}}, "fermi_level_above_the_conduction_band_bottom_eV": {"300 K": [-0.04, 0.04, 0.23, null], "600 K": [-0.13, 0.0, 0.21, null], "900 K": [-0.25, -0.06, 0.2, null]}, "conductivity_mass_in_electron_masses": {"300 K": [0.33, 0.34, 0.36, null], "600 K": [0.34, 0.35, 0.37, null], "900 K": [0.35, 0.36, 0.38, null]}, "seebeck_mass_in_electron_masses": {"300 K": [0.33, 0.33, 0.34, null], "600 K": [0.33, 0.33, 0.34, null], "900 K": [0.34, 0.34, 0.35, null]}, "highest_power_factor_over_relaxation_time_1e10_W_per_m_K2_s": {"300 K": 2.4, "600 K": 6.6, "900 K": 12}, "doping_at_that_power_factor_per_cm3": {"300 K": 2e+19, "600 K": 5e+19, "900 K": 1e+20}, "seebeck_coefficient_at_that_power_factor_microvolt_per_K": {"300 K": -129, "600 K": -131, "900 K": -130}, "gap_of_these_bands_eV": 3.88}, "ground_state": {"method": "r²SCAN", "program": "dft", "energy_above_hull_meV_per_atom": 21, "magnetic_order": "none"}, "notes_on_the_results": {"notes": ["The bands are r²SCAN's, corrected by a fit to HSE06's own levels at 51 k-points. Near the edges the fit misses a point that is left out of it by about 11 meV, on average.", "The bands have a gap of 3.88 eV, against a gap of 2.94 eV in r²SCAN with spin–orbit coupling.", "Within 0.3 eV of their bottom, the conduction bands have minima at Γ (one valley). Near the valence band's top the fit misses one of HSE06's own levels by 48 meV.", "A null Seebeck coefficient at one doping is where the Fermi level would lie over 0.5 eV beyond the gap, which wasn't calculated."]}, "run_times": {"this_property": ["r²SCAN+SOC single point with band energies, 7 runs (18 atoms, 81 k-points): from 18 s (bands at 11 k-points) to 76 s (bands at 97 k-points) on 16 vCPUs (AMD EPYC), summing to 4.5 min.", "Gaussian-process model of a hybrid's correction to the bands, 4 runs: 2 to 3 s each on 4 vCPUs (AMD EPYC), summing to 10 s.", "HSE06+SOC single point with band energies, 4 runs (18 atoms, 20 k-points, light settings): from 2.8 min (bands at 9 k-points) to 3.6 min (bands at 12 k-points) on 16 vCPUs (AMD EPYC), summing to 13 min.", "BoltzTraP2, band interpolation and Boltzmann transport (18 atoms, 32 bands, 287 irreducible k-points): 9 s on 4 vCPUs (AMD EPYC).", "BoltzTraP2, band interpolation and search for valleys (18 atoms, 32 bands, 287 irreducible k-points): 5 s on 4 vCPUs (AMD EPYC).", "Together these used 4.6 vCPU-hours."]}}